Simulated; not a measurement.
{"material": "AgZn on 3C-SiC(001)", "family": "contacts to silicon carbide", "design": {"semiconductor": "3C-SiC", "face": "(001)", "contact": "AgZn"}, "name": "AgZn on 3C-SiC(001)", "semiconductor": "3C-SiC", "semiconductor_face": "(001)", "contact": "AgZn", "contact_structure": "relaxed from COD 9008800", "contact_space_group": "Pm-3m", "spin": "none, so any magnetic order is left out", "terminating_element": null, "segregated_element": null, "method": "Periodic cells of alternating semiconductor and contact, each with two interfaces and its own orientation of the contact, which takes the strain. The learned potential PET-MAD chose each cell's endings and arrangement. Our DFT code then relaxed all but the semiconductor's middle in r²SCAN (PAW, 480 eV). A barrier joins r²SCAN's Fermi level to the bulk's HSE06 band edges through the electrostatic potential in that middle, with spin–orbit coupling in the valence edge. It and the interface energy are means of the cell's two interfaces. The interface energy is against the bulk semiconductor and the strained contact, whose strain energy is the learned potential's, at the chemical potentials given, which are in the middle of any range that is left free, and against the pure element for any added atoms. That with no reservoir has each cell at the potentials that favour it least, of those that the two crystals allow. A relaxation has settled once its forces are under 0.12 eV/Å and the next step promises under 0.03 eV, or once they are under 0.35 eV/Å and two steps have gained under 0.03 eV.", "check_against_measurements": {"summary": "This method failed its comparison with measurements on such contacts. Against 8 published barriers of cleanly laid or reacted contacts on bare 6H-SiC, it was 0.39 eV off (root mean square), and 0.18 eV too high on average. Seven more, on oxygen-covered 3C-SiC, were 0.71 eV too low. Over all 15, the difference between two contacts was 0.51 eV off, which is worse than the 0.41 eV of predicting none, and had the right sign in only 12 of 23 pairs that differ by 0.2 eV or more. Most compounds, and interface energies, are unchecked. The calculated gaps are 0.11 to 0.14 eV under the measured ones in Hara's thesis (Kyoto University). So these values are this method's, and aren't known to be a real contact's.", "properties": {}}, "notes": ["every interface is clean and at 0 K; the search lets the outer 3 to 4 Å of each crystal mix, which for a reactive metal can take up most or all of the contact, as that may be only 11 Å thick", "the search is short and can miss the lowest arrangement, and the barriers have no image lowering or band bending", "the k-mesh is shifted to leave out the zone's centre, so states at a band's very edge aren't sampled; a negative barrier means that the Fermi level lies in the band, and its size is rough", "VASP supplied the band edges' small steps from the k-mesh to the true extrema, and the spin–orbit shift"], "electron_barrier_eV": 0.33, "hole_barrier_eV": 1.89, "hse06_band_gap_eV": 2.22, "interface_energy_J_per_m2": 1.58, "interface_energy_with_no_reservoir_J_per_m2": 1.9, "values_are": "means over the cells", "cells_without_a_result": 0, "barrier_standard_error_eV": 0.19, "barrier_standard_error_is": "from the 0.27 eV by which such a contact's cells usually scatter", "chemical_potentials_against_the_elements_eV": {"Si": -0.36, "C": -0.36, "Ag": -0.03, "Zn": -0.03}, "cells": [{"contact_face": "(100)", "contact_strains_percent": [-2.0, -2.0], "area_angstrom2": 37.9, "formula": "C36Ag16Si40Zn20", "electron_barrier_eV": 0.41, "hole_barrier_eV": 1.81, "interface_energy_J_per_m2": 1.47, "k_mesh": [4, 4, 1], "largest_force_eV_per_angstrom": 0.081, "relaxation_settled": true, "thickest_mixed_layer_angstrom": 0.0, "contact_atoms": 36, "contact_atoms_over_3.6_angstrom_from_the_semiconductors": 28, "structure_from_the_learned_potential": {"lattice_angstrom": [[6.157, 0.0, 0.0], [0.0, 6.157, 0.0], [3.077, -3.097, 36.47]], "species": ["Zn", "Zn", "Zn", "Zn", "Ag", "Ag", "Ag", "Ag", "Zn", "Zn", "Zn", "Zn", "Si", "Si", "Si", "Si", "C", "C", "C", "C", "Si", "Si", "Si", "Si", "C", "C", "C", "C", "Si", "Si", "Si", "Si", "C", "C", "C", "C", "Si", "Si", "Si", "Si", "C", "C", "C", "C", "Si", "Si", "Si", "Si", "C", "C", "C", "C", "Si", "Si", "Si", "Si", "C", "C", "C", "C", "Si", "Si", "Si", "Si", "C", "C", "C", "C", "Si", "Si", "Si", "Si", "C", "C", "C", "C", "Si", "Si", "Si", "Si", "C", "C", "C", "C", "Si", "Si", "Si", "Si", "Zn", "Zn", "Zn", "Zn", "Ag", "Ag", "Ag", "Ag", "Zn", "Zn", "Zn", "Zn", "Ag", "Ag", "Ag", "Ag", "Zn", "Zn", "Zn", "Zn", "Ag", "Ag", "Ag", "Ag"], "cartesian_positions_angstrom": [[0.007, 4.624, -15.51], [0.008, 1.546, -15.51], [3.086, 1.546, -15.51], [3.086, 4.624, -15.51], [1.546, 6.163, -13.879], [4.624, 6.163, -13.879], [1.546, 3.085, -13.879], [4.624, 3.085, -13.879], [3.083, 4.624, -12.25], [3.083, 1.545, -12.25], [0.004, 1.545, -12.25], [0.004, 4.623, -12.25], [1.54, 1.544, -10.347], [4.618, 4.622, -10.347], [4.618, 1.544, -10.347], [1.54, 4.622, -10.347], [4.616, 0.004, -9.262], [4.616, 3.083, -9.262], [1.538, 3.083, -9.263], [1.538, 0.004, -9.263], [6.157, 6.161, -8.17], [3.078, 3.082, -8.17], [6.157, 3.083, -8.17], [3.078, 0.004, -8.17], [3.079, 1.542, -7.086], [6.157, 1.543, -7.087], [6.157, 4.621, -7.086], [3.079, 4.621, -7.086], [4.619, 1.541, -5.988], [1.54, 1.542, -5.989], [1.54, 4.62, -5.988], [4.618, 4.62, -5.987], [1.539, 0.002, -4.904], [1.539, 3.08, -4.904], [4.617, 0.002, -4.903], [4.617, 3.08, -4.903], [3.079, 3.079, -3.81], [3.079, 0.0, -3.81], [6.157, 3.079, -3.81], [6.157, 0.0, -3.81], [3.079, 4.618, -2.721], [3.079, 1.539, -2.721], [6.157, 4.618, -2.721], [6.157, 1.539, -2.721], [4.618, 1.539, -1.633], [4.618, 4.618, -1.633], [1.539, 1.539, -1.633], [1.539, 4.618, -1.633], [4.618, 3.079, -0.544], [4.618, 0.0, -0.544], [1.539, 3.079, -0.544], [1.539, 0.0, -0.544], [0.0, 0.0, 0.544], [0.0, 3.079, 0.544], [3.079, 0.0, 0.544], [3.079, 3.079, 0.544], [0.0, 1.539, 1.633], [0.0, 4.618, 1.633], [3.079, 1.539, 1.633], [3.079, 4.618, 1.633], [1.539, 4.618, 2.721], [1.539, 1.539, 2.721], [4.618, 4.618, 2.721], [4.618, 1.539, 2.721], [1.539, 0.0, 3.81], [1.539, 3.079, 3.81], [4.618, 0.0, 3.81], [4.618, 3.079, 3.81], [3.079, 3.077, 4.896], [3.079, -0.002, 4.896], [6.157, 3.076, 4.896], [6.157, -0.002, 4.896], [6.158, 1.537, 5.992], [6.158, 4.615, 5.992], [3.08, 1.537, 5.993], [3.079, 4.616, 5.993], [4.619, 1.535, 7.077], [1.54, 4.613, 7.077], [4.62, 4.612, 7.076], [1.54, 1.534, 7.076], [4.619, -0.005, 8.167], [1.542, 6.152, 8.168], [4.62, 3.074, 8.169], [1.541, 3.073, 8.168], [6.159, 6.15, 9.25], [3.081, 3.071, 9.251], [6.16, 3.071, 9.251], [3.081, 6.15, 9.251], [6.159, 4.609, 11.154], [3.081, 4.609, 11.154], [3.08, 1.531, 11.154], [0.002, 1.531, 11.154], [1.544, 6.147, 12.786], [4.622, 6.148, 12.786], [1.544, 3.069, 12.786], [4.623, 3.069, 12.786], [0.006, 1.53, 14.416], [3.084, 1.53, 14.416], [0.005, 4.609, 14.416], [3.084, 4.609, 14.416], [4.623, 6.148, 16.047], [4.623, 3.069, 16.047], [1.545, 6.148, 16.047], [1.545, 3.069, 16.047], [0.006, 1.529, 17.688], [0.006, 4.607, 17.688], [3.084, 1.529, 17.688], [3.084, 4.607, 17.688], [4.624, 6.146, 19.33], [4.624, 3.068, 19.33], [1.546, 6.146, 19.33], [1.546, 3.068, 19.33]]}, "structure_relaxed_in_r2scan": {"lattice_angstrom": [[6.157, 0.0, 0.0], [0.0, 6.157, 0.0], [3.08, -3.092, 36.451]], "species": ["Zn", "Zn", "Zn", "Zn", "Ag", "Ag", "Ag", "Ag", "Zn", "Zn", "Zn", "Zn", "Si", "Si", "Si", "Si", "C", "C", "C", "C", "Si", "Si", "Si", "Si", "C", "C", "C", "C", "Si", "Si", "Si", "Si", "C", "C", "C", "C", "Si", "Si", "Si", "Si", "C", "C", "C", "C", "Si", "Si", "Si", "Si", "C", "C", "C", "C", "Si", "Si", "Si", "Si", "C", "C", "C", "C", "Si", "Si", "Si", "Si", "C", "C", "C", "C", "Si", "Si", "Si", "Si", "C", "C", "C", "C", "Si", "Si", "Si", "Si", "C", "C", "C", "C", "Si", "Si", "Si", "Si", "Zn", "Zn", "Zn", "Zn", "Ag", "Ag", "Ag", "Ag", "Zn", "Zn", "Zn", "Zn", "Ag", "Ag", "Ag", "Ag", "Zn", "Zn", "Zn", "Zn", "Ag", "Ag", "Ag", "Ag"], "cartesian_positions_angstrom": [[0.003, 4.621, -15.514], [0.003, 1.543, -15.514], [3.082, 1.543, -15.514], [3.082, 4.621, -15.514], [1.542, 6.16, -13.912], [4.621, 6.16, -13.912], [1.542, 3.081, -13.912], [4.621, 3.081, -13.912], [3.08, 4.62, -12.268], [3.08, 1.541, -12.268], [0.002, 1.541, -12.268], [0.002, 4.62, -12.268], [1.54, 1.54, -10.364], [4.619, 4.618, -10.364], [4.619, 1.54, -10.364], [1.54, 4.618, -10.364], [4.618, 0.0, -9.267], [4.618, 3.079, -9.268], [1.54, 3.079, -9.267], [1.54, 0.0, -9.267], [6.158, 6.157, -8.177], [3.079, 3.079, -8.177], [6.158, 3.079, -8.177], [3.079, 0.0, -8.177], [3.078, 1.539, -7.082], [6.157, 1.539, -7.082], [6.157, 4.618, -7.082], [3.079, 4.618, -7.082], [4.618, 1.539, -5.992], [1.539, 1.539, -5.991], [1.539, 4.618, -5.991], [4.618, 4.618, -5.992], [1.54, -0.0, -4.899], [1.54, 3.078, -4.899], [4.618, -0.0, -4.899], [4.618, 3.078, -4.899], [3.079, 3.079, -3.81], [3.079, 0.0, -3.81], [6.157, 3.079, -3.81], [6.157, 0.0, -3.81], [3.079, 4.618, -2.721], [3.079, 1.539, -2.721], [6.157, 4.618, -2.721], [6.157, 1.539, -2.721], [4.618, 1.539, -1.633], [4.618, 4.618, -1.633], [1.539, 1.539, -1.633], [1.539, 4.618, -1.633], [4.618, 3.079, -0.544], [4.618, 0.0, -0.544], [1.539, 3.079, -0.544], [1.539, 0.0, -0.544], [0.0, 0.0, 0.544], [0.0, 3.079, 0.544], [3.079, 0.0, 0.544], [3.079, 3.079, 0.544], [0.0, 1.539, 1.633], [0.0, 4.618, 1.633], [3.079, 1.539, 1.633], [3.079, 4.618, 1.633], [1.539, 4.618, 2.721], [1.539, 1.539, 2.721], [4.618, 4.618, 2.721], [4.618, 1.539, 2.721], [1.539, 0.0, 3.81], [1.539, 3.079, 3.81], [4.618, 0.0, 3.81], [4.618, 3.079, 3.81], [3.079, 3.077, 4.902], [3.079, -0.001, 4.902], [6.157, 3.077, 4.902], [6.157, -0.001, 4.902], [6.158, 1.538, 5.992], [6.158, 4.616, 5.992], [3.079, 1.538, 5.992], [3.079, 4.616, 5.992], [4.618, 1.537, 7.086], [1.54, 4.615, 7.086], [4.618, 4.615, 7.086], [1.54, 1.537, 7.086], [4.619, -0.003, 8.177], [1.54, 6.154, 8.177], [4.619, 3.076, 8.177], [1.54, 3.076, 8.177], [6.158, 6.153, 9.274], [3.08, 3.075, 9.273], [6.158, 3.075, 9.274], [3.08, 6.153, 9.273], [6.16, 4.612, 11.177], [3.081, 4.612, 11.177], [3.081, 1.534, 11.177], [0.003, 1.534, 11.177], [1.543, 6.15, 12.821], [4.621, 6.15, 12.821], [1.543, 3.072, 12.821], [4.621, 3.072, 12.822], [0.004, 1.531, 14.425], [3.082, 1.531, 14.424], [0.004, 4.61, 14.425], [3.083, 4.61, 14.425], [4.622, 6.149, 16.018], [4.622, 3.07, 16.018], [1.544, 6.148, 16.018], [1.544, 3.07, 16.018], [0.005, 1.53, 17.681], [0.005, 4.608, 17.681], [3.084, 1.53, 17.681], [3.084, 4.608, 17.681], [4.623, 6.147, 19.344], [4.623, 3.068, 19.344], [1.544, 6.147, 19.344], [1.544, 3.068, 19.344]]}}, {"contact_face": "(110)", "contact_strains_percent": [4.0, -2.0], "area_angstrom2": 56.9, "formula": "C54Ag21Si60Zn23", "electron_barrier_eV": 0.25, "hole_barrier_eV": 1.97, "interface_energy_J_per_m2": 1.69, "rough_electron_barriers_at_the_semiconductors_upper_and_lower_faces_from_the_field_in_its_middle_eV": [0.16, 0.34], "k_mesh": [4, 4, 1], "largest_force_eV_per_angstrom": 0.079, "relaxation_settled": true, "thickest_mixed_layer_angstrom": 0.0, "contact_atoms": 44, "contact_atoms_over_3.6_angstrom_from_the_semiconductors": 32, "structure_from_the_learned_potential": {"lattice_angstrom": [[6.157, 0.0, 0.0], [0.0, 9.236, 0.0], [0.001, 3.159, 34.561]], "species": ["Zn", "Zn", "Zn", "Zn", "Ag", "Ag", "Ag", "Ag", "Zn", "Zn", "Zn", "Ag", "Ag", "Zn", "Si", "Si", "Si", "Si", "Si", "Si", "C", "C", "C", "C", "C", "C", "Si", "Si", "Si", "Si", "Si", "Si", "C", "C", "C", "C", "C", "C", "Si", "Si", "Si", "Si", "Si", "Si", "C", "C", "C", "C", "C", "C", "Si", "Si", "Si", "Si", "Si", "Si", "C", "C", "C", "C", "C", "C", "Si", "Si", "Si", "Si", "Si", "Si", "C", "C", "C", "C", "C", "C", "Si", "Si", "Si", "Si", "Si", "Si", "C", "C", "C", "C", "C", "C", "Si", "Si", "Si", "Si", "Si", "Si", "C", "C", "C", "C", "C", "C", "Si", "Si", "Si", "Si", "Si", "Si", "C", "C", "C", "C", "C", "C", "Si", "Si", "Si", "Si", "Si", "Si", "C", "C", "C", "C", "C", "C", "Si", "Si", "Si", "Si", "Si", "Si", "Ag", "Ag", "Ag", "Zn", "Zn", "Zn", "Ag", "Ag", "Ag", "Ag", "Zn", "Zn", "Zn", "Zn", "Zn", "Zn", "Zn", "Zn", "Ag", "Ag", "Ag", "Ag", "Zn", "Zn", "Zn", "Zn", "Ag", "Ag", "Ag", "Ag"], "cartesian_positions_angstrom": [[3.087, 4.631, -14.921], [6.165, 4.63, -14.918], [3.088, 9.222, -14.364], [6.167, 9.222, -14.365], [4.626, 2.451, -14.264], [1.549, 2.452, -14.264], [4.624, 6.7, -14.094], [1.545, 6.7, -14.094], [3.082, 1.439, -12.257], [0.004, 1.439, -12.258], [3.081, 7.853, -12.216], [3.077, 4.584, -12.337], [-0.001, 4.588, -12.335], [6.159, 7.853, -12.216], [1.54, 1.542, -10.345], [4.619, 1.542, -10.345], [1.538, 7.709, -10.331], [4.618, 7.709, -10.331], [4.615, 4.617, -10.362], [1.538, 4.617, -10.362], [4.617, 3.084, -9.264], [1.538, 3.084, -9.264], [1.537, 0.009, -9.247], [4.617, 0.009, -9.247], [4.617, 6.157, -9.269], [1.537, 6.157, -9.268], [-0.001, 3.082, -8.171], [3.078, 3.082, -8.171], [-0.001, 0.008, -8.16], [3.078, 0.007, -8.161], [6.156, 6.16, -8.172], [3.077, 6.16, -8.174], [6.156, 4.621, -7.085], [6.156, 1.548, -7.079], [3.078, 1.547, -7.082], [3.078, 4.622, -7.087], [6.157, 7.697, -7.084], [3.078, 7.697, -7.085], [1.54, 1.543, -5.986], [1.54, 4.619, -5.989], [4.616, 1.544, -5.986], [4.617, 4.62, -5.99], [1.54, 7.697, -5.988], [4.617, 7.697, -5.988], [1.539, 3.082, -4.901], [1.539, 6.158, -4.901], [1.539, 0.001, -4.904], [4.618, 3.082, -4.901], [4.618, 6.158, -4.902], [4.618, 0.001, -4.903], [3.079, 0.0, -3.81], [3.079, 3.079, -3.81], [3.079, 6.157, -3.81], [6.157, 0.0, -3.81], [6.157, 3.079, -3.81], [6.157, 6.157, -3.81], [3.079, 1.539, -2.721], [3.079, 4.618, -2.721], [3.079, 7.696, -2.721], [6.157, 1.539, -2.721], [6.157, 4.618, -2.721], [6.157, 7.696, -2.721], [4.618, 7.696, -1.633], [4.618, 1.539, -1.633], [4.618, 4.618, -1.633], [1.539, 7.696, -1.633], [1.539, 1.539, -1.633], [1.539, 4.618, -1.633], [4.618, 0.0, -0.544], [4.618, 3.079, -0.544], [4.618, 6.157, -0.544], [1.539, 0.0, -0.544], [1.539, 3.079, -0.544], [1.539, 6.157, -0.544], [0.0, 6.157, 0.544], [0.0, 0.0, 0.544], [0.0, 3.079, 0.544], [3.079, 6.157, 0.544], [3.079, 0.0, 0.544], [3.079, 3.079, 0.544], [0.0, 7.696, 1.633], [0.0, 1.539, 1.633], [0.0, 4.618, 1.633], [3.079, 7.696, 1.633], [3.079, 1.539, 1.633], [3.079, 4.618, 1.633], [1.539, 4.618, 2.721], [1.539, 7.696, 2.721], [1.539, 1.539, 2.721], [4.618, 4.618, 2.721], [4.618, 7.696, 2.721], [4.618, 1.539, 2.721], [1.539, 6.157, 3.81], [1.539, 0.0, 3.81], [1.539, 3.079, 3.81], [4.618, 6.157, 3.81], [4.618, 0.0, 3.81], [4.618, 3.079, 3.81], [3.079, 3.074, 4.896], [3.079, 6.158, 4.897], [3.079, 0.003, 4.899], [6.158, 3.075, 4.896], [6.157, 6.156, 4.896], [6.157, 0.002, 4.896], [3.079, 4.614, 5.989], [6.156, 4.614, 5.988], [6.158, 7.699, 5.989], [3.077, 7.698, 5.996], [0.0, 1.538, 5.995], [3.079, 1.538, 6.0], [1.54, 4.607, 7.07], [4.618, 4.608, 7.072], [4.622, 7.7, 7.076], [1.535, 7.698, 7.078], [1.536, 1.539, 7.089], [4.622, 1.535, 7.089], [4.619, 3.076, 8.175], [1.538, 3.079, 8.177], [1.538, 6.151, 8.155], [4.62, 6.155, 8.154], [4.622, 9.232, 8.183], [1.536, 9.232, 8.18], [3.08, 3.075, 9.258], [3.079, 6.172, 9.217], [0.0, 3.121, 9.268], [6.157, 6.108, 9.239], [3.079, 9.214, 9.266], [0.001, 9.219, 9.276], [3.08, 4.675, 11.168], [3.077, 1.549, 11.241], [-0.002, 1.573, 11.242], [6.161, 4.643, 11.225], [6.16, 7.615, 11.13], [3.084, 7.623, 11.143], [1.516, 3.815, 13.342], [4.658, 3.817, 13.341], [1.547, 8.721, 13.008], [4.626, 8.721, 13.009], [6.17, 6.236, 13.316], [3.088, 6.257, 13.35], [3.088, 1.608, 13.832], [6.166, 1.577, 13.844], [3.091, 3.655, 15.653], [3.088, 8.275, 15.253], [6.167, 3.642, 15.672], [6.168, 8.272, 15.245], [1.555, 1.318, 15.99], [1.544, 5.927, 15.604], [4.622, 1.318, 15.99], [4.636, 5.929, 15.602], [3.088, 1.176, 18.256], [3.091, 5.776, 17.898], [6.167, 1.18, 18.253], [6.169, 5.773, 17.906], [1.546, 8.138, 17.507], [1.554, 3.515, 17.963], [4.629, 8.138, 17.507], [4.626, 3.514, 17.964]]}, "structure_relaxed_in_r2scan": {"lattice_angstrom": [[6.157, 0.0, 0.0], [0.0, 9.236, 0.0], [0.005, 3.237, 34.594]], "species": ["Zn", "Zn", "Zn", "Zn", "Ag", "Ag", "Ag", "Ag", "Zn", "Zn", "Zn", "Ag", "Ag", "Zn", "Si", "Si", "Si", "Si", "Si", "Si", "C", "C", "C", "C", "C", "C", "Si", "Si", "Si", "Si", "Si", "Si", "C", "C", "C", "C", "C", "C", "Si", "Si", "Si", "Si", "Si", "Si", "C", "C", "C", "C", "C", "C", "Si", "Si", "Si", "Si", "Si", "Si", "C", "C", "C", "C", "C", "C", "Si", "Si", "Si", "Si", "Si", "Si", "C", "C", "C", "C", "C", "C", "Si", "Si", "Si", "Si", "Si", "Si", "C", "C", "C", "C", "C", "C", "Si", "Si", "Si", "Si", "Si", "Si", "C", "C", "C", "C", "C", "C", "Si", "Si", "Si", "Si", "Si", "Si", "C", "C", "C", "C", "C", "C", "Si", "Si", "Si", "Si", "Si", "Si", "C", "C", "C", "C", "C", "C", "Si", "Si", "Si", "Si", "Si", "Si", "Ag", "Ag", "Ag", "Zn", "Zn", "Zn", "Ag", "Ag", "Ag", "Ag", "Zn", "Zn", "Zn", "Zn", "Zn", "Zn", "Zn", "Zn", "Ag", "Ag", "Ag", "Ag", "Zn", "Zn", "Zn", "Zn", "Ag", "Ag", "Ag", "Ag"], "cartesian_positions_angstrom": [[3.083, 4.645, -14.902], [6.162, 4.65, -14.9], [3.082, 9.228, -14.358], [6.162, 9.225, -14.37], [4.624, 2.493, -14.228], [1.541, 2.493, -14.228], [4.619, 6.718, -14.124], [1.546, 6.718, -14.124], [3.08, 1.474, -12.25], [0.002, 1.435, -12.261], [3.081, 7.821, -12.216], [3.079, 4.586, -12.348], [0.001, 4.604, -12.347], [6.159, 7.851, -12.234], [1.527, 1.53, -10.358], [4.632, 1.53, -10.358], [1.524, 7.706, -10.346], [4.635, 7.706, -10.346], [4.617, 4.613, -10.362], [1.541, 4.613, -10.362], [4.619, 3.076, -9.269], [1.538, 3.076, -9.269], [1.539, 0.002, -9.249], [4.619, 0.002, -9.249], [4.618, 6.154, -9.27], [1.539, 6.154, -9.27], [0.0, 3.077, -8.178], [3.079, 3.077, -8.181], [0.0, 0.001, -8.162], [3.079, 0.001, -8.166], [6.157, 6.154, -8.177], [3.079, 6.155, -8.18], [6.157, 4.616, -7.082], [6.157, 1.542, -7.075], [3.079, 1.541, -7.078], [3.079, 4.616, -7.085], [6.157, 7.693, -7.078], [3.079, 7.693, -7.08], [1.54, 1.541, -5.989], [1.54, 4.618, -5.993], [4.617, 1.541, -5.989], [4.617, 4.618, -5.993], [1.54, 7.694, -5.99], [4.617, 7.694, -5.99], [1.54, 3.08, -4.898], [1.539, 6.156, -4.898], [1.539, -0.0, -4.898], [4.618, 3.08, -4.898], [4.618, 6.156, -4.898], [4.618, -0.0, -4.899], [3.079, 0.0, -3.81], [3.079, 3.079, -3.81], [3.079, 6.157, -3.81], [6.157, 0.0, -3.81], [6.157, 3.079, -3.81], [6.157, 6.157, -3.81], [3.079, 1.539, -2.721], [3.079, 4.618, -2.721], [3.079, 7.696, -2.721], [6.157, 1.539, -2.721], [6.157, 4.618, -2.721], [6.157, 7.696, -2.721], [4.618, 7.696, -1.633], [4.618, 1.539, -1.633], [4.618, 4.618, -1.633], [1.539, 7.696, -1.633], [1.539, 1.539, -1.633], [1.539, 4.618, -1.633], [4.618, 0.0, -0.544], [4.618, 3.079, -0.544], [4.618, 6.157, -0.544], [1.539, 0.0, -0.544], [1.539, 3.079, -0.544], [1.539, 6.157, -0.544], [0.0, 6.157, 0.544], [0.0, 0.0, 0.544], [0.0, 3.079, 0.544], [3.079, 6.157, 0.544], [3.079, 0.0, 0.544], [3.079, 3.079, 0.544], [0.0, 7.696, 1.633], [0.0, 1.539, 1.633], [0.0, 4.618, 1.633], [3.079, 7.696, 1.633], [3.079, 1.539, 1.633], [3.079, 4.618, 1.633], [1.539, 4.618, 2.721], [1.539, 7.696, 2.721], [1.539, 1.539, 2.721], [4.618, 4.618, 2.721], [4.618, 7.696, 2.721], [4.618, 1.539, 2.721], [1.539, 6.157, 3.81], [1.539, 0.0, 3.81], [1.539, 3.079, 3.81], [4.618, 6.157, 3.81], [4.618, 0.0, 3.81], [4.618, 3.079, 3.81], [3.079, 3.075, 4.9], [3.079, 6.157, 4.899], [3.078, 0.002, 4.901], [6.157, 3.075, 4.899], [6.157, 6.157, 4.897], [6.157, 0.002, 4.898], [3.079, 4.615, 5.984], [6.157, 4.615, 5.984], [6.157, 7.698, 5.982], [3.079, 7.698, 5.989], [0.0, 1.538, 5.993], [3.079, 1.538, 5.999], [1.54, 4.611, 7.07], [4.618, 4.611, 7.07], [4.622, 7.7, 7.072], [1.536, 7.7, 7.072], [1.536, 1.538, 7.089], [4.621, 1.539, 7.089], [4.619, 3.083, 8.173], [1.539, 3.082, 8.172], [1.538, 6.155, 8.148], [4.62, 6.154, 8.149], [4.621, 9.229, 8.174], [1.537, 9.229, 8.175], [3.079, 3.087, 9.282], [3.079, 6.17, 9.237], [0.001, 3.118, 9.27], [6.158, 6.138, 9.235], [3.079, 9.208, 9.278], [0.0, 9.208, 9.277], [3.082, 4.692, 11.195], [3.079, 1.533, 11.244], [0.0, 1.573, 11.237], [6.161, 4.687, 11.263], [6.161, 7.605, 11.166], [3.084, 7.608, 11.173], [1.512, 3.843, 13.368], [4.659, 3.845, 13.367], [1.551, 8.711, 13.027], [4.619, 8.71, 13.028], [6.168, 6.284, 13.341], [3.087, 6.272, 13.362], [3.087, 1.603, 13.825], [6.164, 1.563, 13.841], [3.088, 3.623, 15.667], [3.086, 8.244, 15.261], [6.165, 3.592, 15.695], [6.166, 8.258, 15.251], [1.556, 1.305, 15.994], [1.532, 5.901, 15.637], [4.618, 1.304, 15.995], [4.643, 5.902, 15.636], [3.087, 1.202, 18.267], [3.088, 5.784, 17.988], [6.166, 1.215, 18.265], [6.166, 5.779, 17.997], [1.545, 8.128, 17.536], [1.553, 3.532, 17.999], [4.63, 8.127, 17.536], [4.622, 3.531, 18.0]]}}], "notes_on_the_results": {"notes": ["the search could add or remove atoms at the chemical potentials given, as if from a reservoir, and the interface energy includes what that gained; had the two crystals been their only source, with pure elements left over, the same cells would give 1.90 J/m², or less if those elements reacted in turn"]}, "run_times": ["structure search with the learned potential PET-MAD, 3 runs (112 to 158 atoms): 545 to 748 s each on 16 vCPUs (AMD EPYC).", "r²SCAN relaxation in our DFT code, 2 runs (112 to 158 atoms): 78 to 109 s each on 16 vCPUs (Intel Xeon).", "r²SCAN single point in our DFT code (112 atoms): 205 s on 16 vCPUs (Intel Xeon).", "r²SCAN single point in our DFT code (158 atoms): 144 s on 16 vCPUs (Intel Xeon)."]}